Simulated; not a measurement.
{"formula": "ZnIn2Se4", "space_group": "I-4", "property": "Seebeck coefficient against doping and temperature", "of": {"carriers": "electrons"}, "method": {"name": "Boltzmann equation at a constant relaxation time, on HSE06's bands with spin–orbit coupling, as our own script fitted them to its levels and r²SCAN's", "program": "The DFT code and BoltzTraP2 26.3.1"}, "notes": ["BoltzTraP2 interpolated the bands from 156 k-points that symmetry leaves distinct, and misses further points near the edges by about 1 meV.", "Each mass is that of one parabolic band with as many electrons and the same conductivity or Seebeck coefficient.", "The values without an axis are for grains of all orientations side by side.", "While one sign of carrier conducts, the coefficient depends on how the relaxation time changes with energy, and not on its length. The second set of values has scattering in proportion to the density of states, which in doped crystals missed measurements by more, nearly always falling short, and sometimes had the wrong sign.", "The highest power factor is sought among the dopings of 10¹⁷ to 10²¹ per cm³ that give the coefficient the carriers' own sign, and leave the Fermi level within 0.5 eV of the gap.", "Doping only moves the Fermi level in the static crystal's bands, which is crude at 10²¹ per cm³. Phonon drag and polarons are left out, and whether the crystal can be so doped or so heated isn't calculated.", "The remaining notes are on the crystal's structure and ground state.", "The gap in r²SCAN+rVV10 is typically 20 to 30% too narrow, by our tests."], "caution": "Some of these results are doubtful; see the notes after them.", "values": {"net_doping_per_cm3": [1e+18, 1e+19, 1e+20, 1e+21], "seebeck_coefficient_microvolt_per_K": {"300 K": [-258, -97, -26, null], "600 K": [-348, -166, -52, null], "900 K": [-405, -216, -78, null]}, "seebeck_coefficient_with_scattering_by_density_of_states_microvolt_per_K": {"300 K": [-207, -60, -6, null], "600 K": [-292, -115, -14, null], "900 K": [-344, -157, -25, null]}, "seebeck_coefficient_by_axis_microvolt_per_K": {"a": {"300 K": [-258, -97, -26, null], "600 K": [-349, -166, -53, null], "900 K": [-406, -217, -79, null]}, "c": {"300 K": [-258, -96, -25, null], "600 K": [-348, -165, -50, null], "900 K": [-403, -214, -75, null]}}, "conductivity_over_relaxation_time_1e18_per_ohm_m_s": {"300 K": [0.17, 1.6, 11, null], "600 K": [0.16, 1.5, 11, null], "900 K": [0.15, 1.4, 11, null]}, "conductivity_over_relaxation_time_by_axis_1e18_per_ohm_m_s": {"a": {"300 K": [0.18, 1.7, 12, null], "600 K": [0.17, 1.6, 12, null], "900 K": [0.16, 1.5, 12, null]}, "c": {"300 K": [0.15, 1.4, 9.7, null], "600 K": [0.14, 1.3, 9.5, null], "900 K": [0.13, 1.2, 9.1, null]}}, "fermi_level_above_the_conduction_band_bottom_eV": {"300 K": [-0.01, 0.1, 0.4, null], "600 K": [-0.08, 0.07, 0.39, null], "900 K": [-0.17, 0.03, 0.37, null]}, "conductivity_mass_in_electron_masses": {"300 K": [0.16, 0.18, 0.25, null], "600 K": [0.18, 0.19, 0.25, null], "900 K": [0.19, 0.2, 0.26, null]}, "seebeck_mass_in_electron_masses": {"300 K": [0.16, 0.16, 0.19, null], "600 K": [0.16, 0.16, 0.19, null], "900 K": [0.17, 0.17, 0.19, null]}, "highest_power_factor_over_relaxation_time_1e10_W_per_m_K2_s": {"300 K": 1.6, "600 K": 4.2, "900 K": 7.6}, "doping_at_that_power_factor_per_cm3": {"300 K": 5e+18, "600 K": 2e+19, "900 K": 3e+19}, "seebeck_coefficient_at_that_power_factor_microvolt_per_K": {"300 K": -135, "600 K": -136, "900 K": -138}, "gap_of_these_bands_eV": 1.83}, "structure": {"cell": {"a": 5.702, "c": 11.535}, "sites": [["Zn", "2a", 0, 0, 0], ["In", "2b", 0, 0, 0.5], ["In", "2c", 0, 0.5, 0.25], ["Se", "8g", 0.2153, 0.2635, 0.8685]], "relaxed_in": "r²SCAN+rVV10", "starting_structure": "a measured one from the Crystallography Open Database"}, "ground_state": {"method": "r²SCAN+rVV10", "program": "dft", "energy_above_hull_meV_per_atom": 0, "magnetic_order": "none"}, "notes_on_the_results": {"notes": ["The bands are r²SCAN's, corrected by a fit to HSE06's own levels at 51 k-points. Near the edges the fit misses a point that is left out of it by about 1 meV, on average.", "The bands have a gap of 1.83 eV, against a gap of 1.39 eV in r²SCAN with spin–orbit coupling.", "Within 0.3 eV of their bottom, the conduction bands have minima at Γ (one valley).", "A null Seebeck coefficient at one doping is where the Fermi level would lie over 0.5 eV beyond the gap, which wasn't calculated."], "on_the_method": {"known_error": "In our only tests with gaps over 1 eV in r²SCAN, on three oxides and TiCoSb, whose gaps reach 2.2 eV, it fell short of all 14 measured coefficients, typically by a third."}}, "run_times": {"this_property": ["r²SCAN single point, 2 runs (7 atoms): 9 s (4×4×4 k-mesh) and 14 s (200 k-points) on 4 vCPUs (AMD EPYC).", "r²SCAN single point with band energies, 2 runs (7 atoms, 4×4×4 k-mesh): 9 s (bands at 3 k-points) and 18 s (bands at 62 k-points) on 4 vCPUs (AMD EPYC).", "r²SCAN+SOC single point with band energies, 4 runs (7 atoms, 4×4×4 k-mesh): from 12 s (bands at 15 k-points) to 24 s (bands at 59 k-points) on 16 vCPUs (AMD EPYC), summing to 79 s.", "r²SCAN+SOC single point with band energies (7 atoms, 4×4×4 k-mesh, bands at 5 k-points): 27 s on 4 vCPUs (AMD EPYC).", "Gaussian-process model of a hybrid's correction to the bands, 3 runs: 1 to 2 s each on 4 vCPUs (AMD EPYC), summing to 5 s.", "HSE06+SOC single point with band energies, 2 runs (7 atoms, 16 k-points, light settings): 4.0 min (bands at 26 k-points) and 5.9 min (bands at 20 k-points) on 16 vCPUs (AMD EPYC).", "BoltzTraP2, band interpolation and Boltzmann transport (7 atoms, 12 bands, 156 irreducible k-points): 13 s on 4 vCPUs (AMD EPYC).", "BoltzTraP2, band interpolation and search for valleys (7 atoms, 12 bands, 156 irreducible k-points): 11 s on 4 vCPUs (AMD EPYC).", "Together these used 3.1 vCPU-hours."]}}